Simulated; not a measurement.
{"formula": "HfMoC2", "space_group": "R3m", "property": "phonon-limited electrical resistivity", "method": {"name": "An attempt at harmonic phonons and their coupling to the electrons by linear response in r²SCAN, without spin–orbit coupling, and then at the Boltzmann equation, whose result our own script scales to the converged plasma energy", "program": "dft", "known_error": "In our tests it gave 0.35 to 1.6 times the measured resistivities of 37 compounds, and typically 0.85 times. Those runs had passed the checks that this one failed."}, "notes": ["The DFT code relaxed the crystal again in r²SCAN, where its volume is the same. Linear response gave its harmonic phonons and their coupling to the electrons, on a mesh that stands for a supercell 12 Å wide. The electrons' smearing of 0.4 eV, with which the phonons were calculated, can hide a weak charge-density wave. For the sums over the Fermi surface, the phonons and their coupling were interpolated onto a much denser mesh."], "caution": "Some of these results are doubtful; see the notes after them.", "values": {"resistivity_300K_microohm_cm": null}, "structure": {"cell": {"a": 3.115, "c": 16.293}, "sites": [["Hf", "3a", 0, 0, 0], ["Mo", "3a", 0, 0, 0.1762], ["C", "3a", 0, 0, 0.427], ["C", "3a", 0, 0, 0.5855]], "relaxed_in": "r²SCAN", "starting_structure": "a calculated one from the Alexandria database"}, "ground_state": {"method": "r²SCAN", "program": "dft", "energy_above_hull_meV_per_atom": 103, "magnetic_order": "none"}, "notes_on_the_results": {"notes": ["No value is given. It is a semimetal or a poor metal, with a plasma energy of 0.9 eV in r²SCAN, whose few carriers depend too much on the functional and the mesh.", "Its Fermi surface has features that are too fine for the mesh. The run's numbers follow all the same. They may be far off.", "By the Boltzmann equation, phonons give a perfect crystal 38.8 μΩ cm at 300 K, as the inverse of its mean conductivity. It is 26.8 in the plane of a and b, and 369 along c.", "Carriers, in r²SCAN: a plasma energy of 0.89 eV, 0.03 states per eV per atom at the Fermi level, and a root mean square speed of 0.35 × 10⁶ m/s. The plasma energy is a root mean square over directions. It is 1.07 in the plane of a and b, and 0.265 along c.", "Scattering: λ = 0.03, and λ_tr = 0.05 with each collision counted by how much it turns the current. Half of λ_tr comes from phonons under 53.2 meV. The lifetime, by Drude's formula, is 160 fs.", "In μΩ cm, the resistivity is 1207 λ_tr over the square of the plasma energy in eV, times 0.72 for how fully 300 K excites the phonons, and times 0.64 for the rest: the current favours the states that scatter least, and the bands change within kT of the Fermi level. With only the temperature and the phonons' excitation changed, as in Ziman's formula, it rises by 0.515% per K at 300 K, and falls to 3.43 μΩ cm at 77 K, where that formula errs high. Half of the resistivity at 77 K comes from phonons under 10.1 meV.", "The mean free path, weighted by the current, is 99.1 nm. A square wire 8 nm wide along the best of three directions at right angles would have 179 μΩ cm, if its walls scatter every electron diffusely. That isn't converged, so it isn't among the values.", "By Drude's formula, the resistivity is scaled from the plasma energy on the Fermi surface's mesh to the converged one. The mean free path isn't scaled, and its change with the mesh isn't given. With an eighth of the points on the mesh for the Fermi surface, the resistivity comes out 23% higher, and changes by up to 56% along single directions, and the wire's differs by 104%. That is usually mostly the coarser mesh's own error, and no error bar. The full mesh's density of states is within 3% of the converged one. The phonons' own mesh wasn't refined."]}, "run_times": {"this_property": ["r²SCAN single point (4 atoms, 256 k-points): 6 s on 4 vCPUs (Intel Xeon).", "r²SCAN relaxation (4 atoms, 864 k-points, 3 steps): 12 s on 4 vCPUs (Intel Xeon).", "r²SCAN relaxation (4 atoms, 4,624 k-points, 3 steps): 20 s on 16 vCPUs (Intel Xeon).", "r²SCAN DFPT electron–phonon coupling with its ground state, Boltzmann resistivity and Eliashberg equations (4 atoms, 864 k-points, 32-point q-mesh, 10,976-point fine k- and q-mesh): 62 min on 16 vCPUs (Intel Xeon).", "Together these used 17 vCPU-hours."]}}